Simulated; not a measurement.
{"formula": "Ta2GaB", "space_group": "P6_3/mmc", "property": "orbital make-up of the electronic states", "method": {"name": "r²SCAN, with Löwdin's projections of the states", "program": "our DFT code", "known_error": "In our tests on 61 crystals, our DFT code and VASP agreed within 0.05 eV on a centre and 1 point on a share nine times in ten, but another choice of orbitals often changes a share by 10 to 60% of itself, and typically moves a centre by 0.1 eV, or by 0.3 for an early metal's d and 0.7 for a metal's p."}, "notes": ["Our DFT code projects the states on free atoms' orbitals, made orthogonal by Löwdin's method, and our own script averages over energy, so counts and shares are approximate.", "A shell's centre is the mean energy of the middle 80% of its filled states, over all its element's atoms, and its marks are the means around their 10% and 90% points. Its count includes its share of the bonds, so a formally empty shell has one too.", "Energies are from the Fermi level, and states are counted down to −17 eV. A shell may have gaps between its marks, so its centre is a mean and needn't be a level. Weight in a distant band can pull a mark far out, and the centre too.", "Densities of states are of both spins, and are converged to about 5%, except beside narrow peaks and in dips. Those at the Fermi level are averaged over about 0.1 eV, so beside a steep edge they take in its tail.", "The rest of the states lies in shells that aren't named, such as most elements' outer s, or in no orbital, as between the atoms. Most metals' empty p shells aren't projected on, so their neighbours' counts and shares take in part of that weight.", "These states are calculated without spin–orbit coupling, which would split Ta 5d."], "structure": {"cell": {"a": 3.184, "c": 13.521}, "sites": [["Ta", "4f", "1/3", "2/3", 0.5925], ["Ga", "2c", "1/3", "2/3", 0.25], ["B", "2a", 0, 0, 0]], "relaxed_in": "r²SCAN", "starting_structure": "a calculated one from the Open Quantum Materials Database"}, "values": {"filled_shells": {"Ta 5d": {"electrons_per_atom": 3.9, "centre_eV": -2.85, "lower_mark_eV": -6.7, "upper_mark_eV": -0.8}, "Ga 4s": {"electrons_per_atom": 1.2, "centre_eV": -6.34, "lower_mark_eV": -8.9, "upper_mark_eV": -3.0}, "Ga 4p": {"electrons_per_atom": 2.2, "centre_eV": -2.93, "lower_mark_eV": -7.5, "upper_mark_eV": -1.2}, "B 2p": {"electrons_per_atom": 2.5, "centre_eV": -3.36, "lower_mark_eV": -5.8, "upper_mark_eV": -1.8}}, "states_at_the_fermi_level_per_eV_per_atom": 0.21, "mean_states_per_eV_per_atom_in_ranges_from_the_fermi_level": {"−1.5 to 0 eV": 0.41, "−0.3 to 0 eV": 0.21, "0 to 0.3 eV": 0.22, "0 to 1.5 eV": 0.34}, "shares_at_the_fermi_level_percent": {"Ta 5d": 81, "Ga 4p": 13, "B 2p": 3, "Ga 4s": 1, "the rest": 3}, "states_at_the_fermi_level_per_eV_per_atom_of_its_element": {"Ta 5d": 0.34, "Ga 4s": 0.006, "Ga 4p": 0.11, "B 2p": 0.023}}, "ground_state": {"method": "r²SCAN", "program": "our DFT code", "energy_above_hull_meV_per_atom": 72, "magnetic_order": "none"}, "notes_on_the_results": {"notes": ["Within 1.5 eV of the Fermi level the density of states, per eV and atom and averaged over about 0.1 eV, is highest (0.91) at the lower end of that range. Within 1.5 eV of the Fermi level it is lowest (0.20) at −0.10 eV."]}, "run_times": {"this_property": ["Our DFT code, r²SCAN single point with density of states (8 atoms, 507 k-points, 2,880-point k-mesh for the density of states): 40 s on 4 vCPUs (Intel Xeon)."]}}